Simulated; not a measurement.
{"title": "Si₃H₈(g) + H* → SiH₃* + Si₂H₆(g), at a surface Si atom on H-covered Si(001)-2×1, strained by +1.5% in its plane", "sort": "exchange with a surface group", "process": "epitaxy on Si from the vapour, or its doping, pretreatment or contamination", "equation": "Si₃H₈(g) + H* → SiH₃* + Si₂H₆(g)", "surface": "H-covered Si(001)-2×1, strained by +1.5% in its plane: rows of dimers, eight to a cell. Each dangling bond bears H. The site is a surface Si atom. In the equation, * marks a group on the surface.", "molecules": ["trisilane"], "series": [{"series": "exchange with a surface group, as the strain changes (reaction: Si₃H₈(g) + H* → SiH₃* + Si₂H₆(g); crystal: Si; face: (001)-2×1; cover of the other sites: H; at a surface Si atom)", "what_changes": "the strain", "here": "strained by +1.5% in its plane"}, {"series": "exchange with a surface group, as the reaction changes (crystal: Si; face: (001)-2×1; cover of the other sites: H; strain: strained by +1.5% in its plane; at a surface Si atom)", "what_changes": "the reaction", "here": "Si₃H₈(g) + H* → SiH₃* + Si₂H₆(g)"}], "method": {"slab": "The slab has 7 atomic layers, and was built, before its strain, at the bulk's r²SCAN+rVV10 lattice constants. Its lowest two layers are held, as is the underside's ending of H. The top's reconstruction and cover were chosen, and weren't tested against others. For this record DFT relaxed all but the 64 held atoms of the slab's 160 (Si₁₁₂H₄₈), in a periodic cell of 15.61 by 15.61 Å at 90° (2.44 nm²) that is 27.5 Å high.", "dft": "Plane-wave PAW DFT in our DFT code, with a cutoff of 510 eV (around which the plane waves fade out), the single k-point (0.25, 0.25), Gaussian smearing of 0.02 eV and a dipole correction. Each gas is one molecule in a box, at the same cutoff. Structures were converged on r²SCAN+rVV10's own forces, to 0.03 eV/Å unless a doubt says otherwise, by our optimiser, in which a learned potential only chooses the next point. Each energy is then a single point with a search for lower electronic states, magnetic ones included. The values in HSE06-D3(BJ), rev-vdW-DF2, RPBE and ωB97M-V are such single points on r²SCAN+rVV10's structures, and not those methods' own minima or saddles. RPBE has no dispersion term, so can put a state that dispersion binds, as it does a large adsorbed molecule, far too high.", "search": "Paths were searched with the potential PET-MAD (PET-MAD-S 1.6, learned from r²SCAN without spin), with D3(BJ) added. From 2 choices of reacting atoms it relaxed 112 poses with the bonds half made, tried to climb from 16 of them to saddles, and drove the bonds from 10 other starts, and found 14 paths, repeats included. The choices were of these sorts: the two bonds swap partners; the molecule's Si atom gives one of its own H atoms to the leaving group, and takes the surface's. 2 of the lowest paths were then tried in DFT. The record gives one that runs downhill from the gas if there is one, and otherwise the lowest, preferring those without side reactions. Each saddle has a negative curvature in DFT, and was followed down on both sides. A lower path, or another reaction altogether, may exist. Any barrier between the gas and the path's start wasn't searched for in DFT.", "clusters": "A value “on a cluster” is the slab's in ωB97M-V, plus the named method's less ωB97M-V's on H18Si7, which is cut from each structure around the reacting atoms, with H on its 8 cut bonds. A gas is its own cluster. Those runs are our DFT code's, all-electron and scalar-relativistic, with the functionals in x2c-TZVPPall with added diffuse functions, and with no counterpoise correction. CCSD(T) is on restricted Hartree–Fock orbitals, with a frozen core and frozen natural orbitals, in x2c-TZVPPall, and MP2 adds the step to x2c-QZVPPall with diffuse functions, without extrapolating. Whatever the cluster leaves out, such as most of a molecule's binding by dispersion, stays the hybrid's. As a test of the cut, the change from r²SCAN+rVV10 to ωB97M-V in the barrier differs by 0.03 eV between cluster and slab, or 1% of that value.", "zero_point_terms": "They are harmonic, from the vibrations of 17 atoms at and around the reacting bonds, with all the others held. Each is for r²SCAN+rVV10's own states, and needn't suit a method whose value is between others.", "warnings": "The optimiser's points go through the program's interface for dynamics, which can warn of a trajectory's energy whenever the search jumps to an unrelated structure. A real change of electronic state at a given structure shows against its single point, and is then listed as a doubt."}, "known_errors": ["This sort of step hasn't been checked against measurements. Where 17 of our saddles' energies from the gas were set against experiments, mostly for small molecules on silicon and metals, r²SCAN+rVV10 was off by 0.38 eV on average (70% of their mean size), and too low in 16. On the same structures the error was 0.30 eV (55%) in rev-vdW-DF2, 0.28 eV (51%) in RPBE.", "In 94 random steps of this kind, a second search with two to four times the tries found a path more than 0.1 eV lower, or one with no barrier, in 6, where barriers averaged 1.0 eV. Six slower ones hadn't ended, and neither search can find a mechanism that wasn't among its routes.", "On our structures, mostly of non-metals, VASP's single points repeated 133 of r²SCAN+rVV10's barriers to 0.008 eV on average (1% of their mean size), and 159 reaction energies to 0.012 eV (1%). A finer k-mesh moved such values by under 0.01 eV on average (under 1%), and by 0.17 eV at most.", "Energies are electronic ones, extrapolated to no smearing, with no zero-point, thermal or entropy terms and no spin–orbit coupling. They hold for this slab and coverage, and the slab's size wasn't varied for this case."], "reacting_bonds": {"site_and_mechanism": "the molecule's Si atom gives one of its own H atoms to the leaving group, and takes the surface's", "bonds_to_form": ["Si162–Si11", "Si162–H159", "H163–Si161"], "bonds_to_break": ["Si162–Si161", "Si162–H163", "Si11–H159"]}, "outcome": "One saddle was found on the path.", "values": [{"quantity": "barrier", "definition": "The energy of the saddle less that of the adsorbed complex. The path itself starts 0.05 eV above the latter, and no barrier between those two was calculated.", "eV": {"r²SCAN+rVV10": 1.97, "CCSD(T) on a cluster": 2.12, "HSE06-D3(BJ)": 2.0, "rev-vdW-DF2": 1.8, "RPBE": 1.66, "ωB97M-V": 2.06}, "agreement": "The slab's 4 methods with dispersion span 0.26 eV, or 13% of r²SCAN+rVV10's value.", "zero_point_term_to_add_eV": {"r²SCAN+rVV10": -0.08}}, {"quantity": "saddle's energy from the gas", "definition": "The energy of the saddle less that of the reactants apart. It's negative where the saddle lies below the gas's level.", "eV": {"r²SCAN+rVV10": 1.53, "CCSD(T) on a cluster": 1.52, "HSE06-D3(BJ)": 1.33, "rev-vdW-DF2": 1.34, "RPBE": 2.08, "ωB97M-V": 1.44}, "agreement": "The slab's 4 methods with dispersion agree on the sign, and span 0.20 eV, or 13% of r²SCAN+rVV10's value. RPBE, without dispersion, has the same sign as r²SCAN+rVV10.", "zero_point_term_to_add_eV": {"r²SCAN+rVV10": -0.05}}, {"quantity": "reverse barrier", "definition": "The energy of the saddle less that of the path's end.", "eV": {"r²SCAN+rVV10": 2.01, "CCSD(T) on a cluster": 2.15, "HSE06-D3(BJ)": 2.02, "rev-vdW-DF2": 1.85, "RPBE": 1.86, "ωB97M-V": 2.06}, "agreement": "The slab's 4 methods with dispersion span 0.21 eV, or 10% of r²SCAN+rVV10's value.", "zero_point_term_to_add_eV": {"r²SCAN+rVV10": -0.08}}, {"quantity": "largest rise", "definition": "Each method's own largest rise from one state to a later one, between the reactants and the products, among the states that it calculated. In r²SCAN+rVV10 it's from the adsorbed complex to the saddle.", "eV": {"r²SCAN+rVV10": 1.97, "CCSD(T) on a cluster": 2.12, "HSE06-D3(BJ)": 2.0, "rev-vdW-DF2": 1.8, "RPBE": 2.08, "ωB97M-V": 2.06}, "agreement": "The slab's 4 methods with dispersion span 0.26 eV, or 13% of r²SCAN+rVV10's value.", "zero_point_term_to_add_eV": {"r²SCAN+rVV10": -0.08}}, {"quantity": "adsorption energy", "definition": "The energy of the adsorbed complex less that of the reactants apart. It's negative where the gas binds, before it reacts. Only places near the reacting sites were searched.", "eV": {"r²SCAN+rVV10": -0.44, "CCSD(T) on a cluster": -0.6, "HSE06-D3(BJ)": -0.67, "rev-vdW-DF2": -0.47, "RPBE": 0.42, "ωB97M-V": -0.63}, "agreement": "The slab's 4 methods with dispersion agree on the sign, and span 0.23 eV, or 52% of r²SCAN+rVV10's value. RPBE, without dispersion, has the opposite sign to r²SCAN+rVV10.", "zero_point_term_to_add_eV": {"r²SCAN+rVV10": 0.04}}, {"quantity": "reaction energy", "definition": "The energy of the products apart less that of the reactants apart. It's negative where the step releases energy. The surface after was relaxed from this path's end, and may not be in its lowest form.", "eV": {"r²SCAN+rVV10": -0.23, "CCSD(T) on a cluster": -0.28, "HSE06-D3(BJ)": -0.32, "rev-vdW-DF2": -0.26, "RPBE": -0.07, "ωB97M-V": -0.27}, "agreement": "The slab's 4 methods with dispersion agree on the sign, and span 0.09 eV, or 39% of r²SCAN+rVV10's value. RPBE, without dispersion, has the same sign as r²SCAN+rVV10.", "zero_point_term_to_add_eV": {"r²SCAN+rVV10": 0.0}}, {"quantity": "reaction energy before anything leaves", "definition": "The energy of the path's end less that of the reactants apart.", "eV": {"r²SCAN+rVV10": -0.48, "CCSD(T) on a cluster": -0.63, "HSE06-D3(BJ)": -0.69, "rev-vdW-DF2": -0.51, "RPBE": 0.22, "ωB97M-V": -0.62}, "agreement": "The slab's 4 methods with dispersion agree on the sign, and span 0.21 eV, or 44% of r²SCAN+rVV10's value. RPBE, without dispersion, has the opposite sign to r²SCAN+rVV10.", "zero_point_term_to_add_eV": {"r²SCAN+rVV10": 0.03}}, {"quantity": "desorption energy of what leaves", "definition": "The energy of the products apart less that of the path's end. It includes the surface's relaxation afterwards, and no barrier to it was searched for.", "eV": {"r²SCAN+rVV10": 0.25, "CCSD(T) on a cluster": 0.35, "HSE06-D3(BJ)": 0.37, "rev-vdW-DF2": 0.25, "RPBE": -0.3, "ωB97M-V": 0.35}, "agreement": "The slab's 4 methods with dispersion agree on the sign, and span 0.12 eV, or 48% of r²SCAN+rVV10's value. RPBE, without dispersion, has the opposite sign to r²SCAN+rVV10.", "zero_point_term_to_add_eV": {"r²SCAN+rVV10": -0.04}}], "rate_constants": {"about": "log₁₀ of rates in s⁻¹ over one saddle at one site, by harmonic transition-state theory. Each takes its method's energies, and r²SCAN+rVV10's quantum vibrations of the atoms that the zero-point terms cover, with those under 50 cm⁻¹ raised to that. The spread is that of the methods with dispersion. It isn't the whole error, since tunnelling, other paths, anharmonic motion and the other atoms' entropy are left out. None is given where a barrier is too low for the theory, or from a molecule that the method binds by under 3kT. They haven't been checked against measurements, and aren't rates of growth or etching.", "tables": [{"of": "From the gas over the saddle. It's for a free site and an ideal gas at 1 Torr, and holds while adsorbed molecules mostly desorb again. None is given where they would mostly fill the site.", "rates": [{"celsius": 400, "log10_per_second": {"r²SCAN+rVV10": -10.2, "CCSD(T) on a cluster": -10.1, "HSE06-D3(BJ)": -8.7, "rev-vdW-DF2": -8.7, "RPBE": -14.3, "ωB97M-V": -9.4}, "spread_in_decades": 1.5}, {"celsius": 600, "log10_per_second": {"r²SCAN+rVV10": -7.4, "CCSD(T) on a cluster": -7.3, "HSE06-D3(BJ)": -6.2, "rev-vdW-DF2": -6.3, "RPBE": -10.6, "ωB97M-V": -6.8}, "spread_in_decades": 1.2}, {"celsius": 800, "log10_per_second": {"r²SCAN+rVV10": -5.6, "CCSD(T) on a cluster": -5.6, "HSE06-D3(BJ)": -4.7, "rev-vdW-DF2": -4.7, "RPBE": -8.2, "ωB97M-V": -5.2}, "spread_in_decades": 0.9}, {"celsius": 1000, "log10_per_second": {"r²SCAN+rVV10": -4.4, "CCSD(T) on a cluster": -4.3, "HSE06-D3(BJ)": -3.6, "rev-vdW-DF2": -3.6, "RPBE": -6.6, "ωB97M-V": -4.0}, "spread_in_decades": 0.8}]}, {"of": "From the adsorbed complex over the saddle. The molecule can desorb instead, so this doesn't rank gases by how readily they react.", "rates": [{"celsius": 400, "log10_per_second": {"r²SCAN+rVV10": -1.2, "CCSD(T) on a cluster": -2.3, "HSE06-D3(BJ)": -1.4, "rev-vdW-DF2": 0.1, "RPBE": null, "ωB97M-V": -1.9}, "spread_in_decades": 2.4}, {"celsius": 600, "log10_per_second": {"r²SCAN+rVV10": 2.1, "CCSD(T) on a cluster": 1.2, "HSE06-D3(BJ)": 1.9, "rev-vdW-DF2": 3.1, "RPBE": null, "ωB97M-V": 1.6}, "spread_in_decades": 1.9}, {"celsius": 800, "log10_per_second": {"r²SCAN+rVV10": 4.1, "CCSD(T) on a cluster": 3.5, "HSE06-D3(BJ)": 4.0, "rev-vdW-DF2": 4.9, "RPBE": null, "ωB97M-V": 3.7}, "spread_in_decades": 1.4}, {"celsius": 1000, "log10_per_second": {"r²SCAN+rVV10": 5.6, "CCSD(T) on a cluster": 5.0, "HSE06-D3(BJ)": 5.5, "rev-vdW-DF2": 6.3, "RPBE": null, "ωB97M-V": 5.2}, "spread_in_decades": 1.3}]}, {"of": "Backwards from the path's end over the saddle. The molecule can desorb instead, so this doesn't rank gases by how readily they react.", "rates": [{"celsius": 400, "log10_per_second": {"r²SCAN+rVV10": -2.3, "CCSD(T) on a cluster": -3.3, "HSE06-D3(BJ)": -2.3, "rev-vdW-DF2": -1.0, "RPBE": null, "ωB97M-V": -2.6}, "spread_in_decades": 2.3}, {"celsius": 600, "log10_per_second": {"r²SCAN+rVV10": null, "CCSD(T) on a cluster": 0.3, "HSE06-D3(BJ)": 1.0, "rev-vdW-DF2": null, "RPBE": null, "ωB97M-V": 0.8}}, {"celsius": 800, "log10_per_second": {"r²SCAN+rVV10": null, "CCSD(T) on a cluster": 2.6, "HSE06-D3(BJ)": 3.1, "rev-vdW-DF2": null, "RPBE": null, "ωB97M-V": 3.0}}, {"celsius": 1000, "log10_per_second": {"r²SCAN+rVV10": null, "CCSD(T) on a cluster": null, "HSE06-D3(BJ)": 4.6, "rev-vdW-DF2": null, "RPBE": null, "ωB97M-V": null}}]}]}, "notes": ["Si11–H159 parted between intermediate 1 and the path's end, along a rough scan that rose by 0.02 eV at most and stayed below the highest saddle.", "Where two minima follow each other on the path, the saddle between them wasn't located. They can differ in conformation or in bonding."], "states": {"about": "All of these are r²SCAN+rVV10's, unless a key names another method. An atom's number is its place in the cell, and a bonded neighbour is any atom within about 1.3 times the sum of the covalent radii, which at a saddle can be a mere contact. Energies count from the surface before the step, with any arriving gas far away. An imaginary wavenumber is from DFT's curvature along a direction that the optimiser's model gave, so its size is a lower limit. Stiff vibrations are the harmonic ones above 1300 cm⁻¹, of the atoms around the reacting bonds alone. Bader's charges are left out where their basins were doubtful, and on a slab with covalent bonds between like atoms, where their signs can mislead. Löwdin's are on another scale, and are too positive by the electrons that their orbitals miss, as their mean shows. A slab's gap and edges are those of the whole thin slab at its k-points, surface states and underside included, so they aren't the material's own. Those points omit Γ, so they can overstate even the slab's gap, and serve only to compare states. Where a molecule has no bound empty level, its LUMO is a state of its box. The dipole is the whole cell's, and is positive where its positive end is on top.", "in_order": [{"state": "the surface before the step", "is": "a minimum", "lengths_Å": {"Si11–H159": 1.49}, "stiff_vibrations_per_cm": [2152, 2159], "bonded_neighbours_Å": {"Si11": "H159 1.49, Si23 2.37, Si27 2.37, Si12 2.42", "H159": "Si11 1.49"}, "loewdin_charges_e": {"Si11": 0.15, "H159": -0.04, "mean of all atoms": 0.04}, "gap_eV": {"r²SCAN+rVV10": 1.82, "HSE06-D3(BJ)": 2.27}, "band_edges_from_the_vacuum_eV": {"r²SCAN+rVV10": {"highest_filled": -5.42, "lowest_empty": -3.6}, "HSE06-D3(BJ)": {"highest_filled": -5.66, "lowest_empty": -3.39}}, "dipole_e_Å": 0.18}, {"state": "the arriving gas", "is": "a molecule of Si₃H₈", "lengths_Å": {"H163–Si161": 3.19, "Si162–Si161": 2.34, "Si162–H163": 1.48}, "stiff_vibrations_per_cm": [2191, 2198, 2209, 2213, 2217, 2218, 2220, 2222], "bonded_neighbours_Å": {"Si161": "H171 1.49, H170 1.49, Si162 2.34, Si166 2.34", "Si162": "H163 1.48, H165 1.49, H164 1.49, Si161 2.34", "H163": "Si162 1.48"}, "loewdin_charges_e": {"Si161": 0.24, "Si162": 0.4, "H163": -0.06, "mean of all atoms": 0.05}, "homo_lumo_gap_eV": {"r²SCAN+rVV10": 6.35, "HSE06-D3(BJ)": 6.88}}, {"state": "the adsorbed complex", "is": "a minimum off the path, the lowest that was found with the gas whole, which may lie at another site", "energy_eV": -0.44, "lengths_Å": {"H163–Si161": 3.21, "Si162–Si161": 2.35, "Si162–H163": 1.49, "Si162–H159": 2.78, "Si161–H159": 2.85}, "bonded_neighbours_Å": {"H159": "Si11 1.49", "Si161": "H171 1.49, H170 1.49, Si166 2.34, Si162 2.35", "Si162": "H165 1.49, H164 1.49, H163 1.49, Si161 2.35", "H163": "Si162 1.49"}, "loewdin_charges_e": {"H159": -0.08, "Si161": 0.22, "Si162": 0.38, "H163": -0.1, "mean of all atoms": 0.04}, "gap_eV": {"r²SCAN+rVV10": 1.81, "HSE06-D3(BJ)": 2.27}, "dipole_e_Å": 0.15}, {"state": "the path's start", "is": "a minimum", "energy_eV": -0.39, "lengths_Å": {"Si162–Si11": 4.13, "Si162–H159": 2.97, "H163–Si161": 3.18, "Si162–Si161": 2.34, "Si162–H163": 1.49, "Si11–H159": 1.49}}, {"state": "the saddle", "is": "a saddle", "energy_eV": 1.53, "lengths_Å": {"Si162–Si11": 3.46, "Si162–H159": 2.09, "H163–Si161": 1.58, "Si162–Si161": 3.02, "Si162–H163": 1.72, "Si11–H159": 1.53}, "angles_deg": {"Si161–Si162–Si11": 152, "H163–Si162–Si11": 170, "H159–Si11–Si162": 20, "Si161–Si162–H159": 164, "H163–Si162–H159": 174, "Si11–H159–Si162": 146, "Si162–Si161–H163": 25, "Si162–H163–Si161": 132}, "imaginary_wavenumber_per_cm": 60, "bonded_neighbours_Å": {"Si11": "H159 1.53, Si23 2.37, Si27 2.37, Si12 2.42", "H159": "Si11 1.53", "Si161": "H170 1.48, H171 1.49, H163 1.58, Si166 2.34", "Si162": "H165 1.52, H164 1.52, H163 1.72", "H163": "Si161 1.58, Si162 1.72"}, "loewdin_charges_e": {"Si11": 0.18, "H159": -0.07, "Si161": 0.47, "Si162": 0.1, "H163": -0.07, "mean of all atoms": 0.04}, "gap_eV": {"r²SCAN+rVV10": 1.71, "HSE06-D3(BJ)": 2.2}, "dipole_e_Å": 0.22}, {"state": "intermediate 1", "is": "a minimum", "energy_eV": 1.33, "lengths_Å": {"Si162–Si11": 2.78, "Si162–H159": 1.61, "H163–Si161": 1.49, "Si162–Si161": 3.91, "Si162–H163": 3.05, "Si11–H159": 1.71}}, {"state": "the path's end", "is": "a minimum", "energy_eV": -0.48, "lengths_Å": {"Si162–Si11": 2.34, "Si162–H159": 1.49, "H163–Si161": 1.48, "Si162–Si161": 4.02, "Si162–H163": 3.47, "Si11–H159": 3.14}, "bonded_neighbours_Å": {"Si11": "Si162 2.34, Si27 2.37, Si23 2.38, Si12 2.41", "H159": "Si162 1.49", "Si161": "H163 1.48, H171 1.49, H170 1.49, Si166 2.34", "Si162": "H165 1.49, H164 1.49, H159 1.49, Si11 2.34", "H163": "Si161 1.48"}, "loewdin_charges_e": {"Si11": 0.0, "H159": -0.07, "Si161": 0.38, "Si162": 0.4, "H163": -0.07, "mean of all atoms": 0.04}, "gap_eV": {"r²SCAN+rVV10": 1.81, "HSE06-D3(BJ)": 2.27}, "dipole_e_Å": 0.17}, {"state": "the surface after the step", "is": "a minimum", "lengths_Å": {"Si162–Si11": 2.34, "Si162–H159": 1.49, "Si11–H159": 3.17}, "stiff_vibrations_per_cm": [2150, 2196, 2206, 2213], "bonded_neighbours_Å": {"Si11": "Si162 2.34, Si27 2.38, Si23 2.38, Si12 2.42", "H159": "Si162 1.49", "Si162": "H164 1.49, H159 1.49, H165 1.49, Si11 2.34"}, "loewdin_charges_e": {"Si11": 0.0, "H159": -0.07, "Si162": 0.41, "mean of all atoms": 0.04}, "gap_eV": {"r²SCAN+rVV10": 1.82, "HSE06-D3(BJ)": 2.27}, "band_edges_from_the_vacuum_eV": {"r²SCAN+rVV10": {"highest_filled": -5.42, "lowest_empty": -3.6}, "HSE06-D3(BJ)": {"highest_filled": -5.67, "lowest_empty": -3.4}}, "dipole_e_Å": 0.17}, {"state": "the leaving gas", "is": "a molecule of Si₂H₆", "lengths_Å": {"H163–Si161": 1.48}, "stiff_vibrations_per_cm": [2208, 2215, 2215, 2217, 2225, 2226], "bonded_neighbours_Å": {"Si161": "H171 1.48, H170 1.48, H163 1.48, Si166 2.33", "H163": "Si161 1.48"}, "loewdin_charges_e": {"Si161": 0.4, "H163": -0.07, "mean of all atoms": 0.05}, "homo_lumo_gap_eV": {"r²SCAN+rVV10": 7.19, "HSE06-D3(BJ)": 7.46}}]}, "structures": {"about": "Positions in Å of the reacting groups and the atoms that hold them, with the vacuum along +z. The slab is periodic in its plane, so two bonded atoms may be printed a cell apart. The minima and saddles are r²SCAN+rVV10's.", "the path's start": "Si11 8.56 7.81 14.87; Si12 10.97 7.80 14.87; Si23 7.92 5.85 13.69; Si27 7.92 9.76 13.68; H159 8.07 7.83 16.28; Si161 4.32 5.27 19.01; Si162 5.97 6.28 17.70; H163 7.32 5.83 18.13; H164 5.80 5.94 16.26; H165 5.89 7.75 17.85; Si166 2.18 6.07 18.50; H167 1.15 5.41 19.33; H168 2.12 7.53 18.74; H169 1.86 5.81 17.07; H170 4.36 3.79 18.86; H171 4.61 5.59 20.44", "the saddle": "Si11 8.53 7.80 14.84; Si12 10.95 7.80 14.89; Si23 7.92 5.84 13.68; Si27 7.91 9.77 13.67; H159 8.03 7.76 16.29; Si161 4.82 5.06 19.11; Si162 6.95 6.67 17.71; H163 6.20 5.82 19.00; H164 6.19 5.87 16.66; H165 5.92 7.78 17.79; Si166 2.79 6.10 18.61; H167 1.75 5.46 19.46; H168 2.86 7.55 18.93; H169 2.41 5.92 17.19; H170 5.03 3.77 18.41; H171 4.89 4.82 20.58", "the path's end": "Si11 8.55 7.81 14.88; Si12 10.96 7.80 14.87; Si23 7.92 5.85 13.69; Si27 7.93 9.76 13.66; H159 8.61 9.13 17.73; Si161 4.84 5.71 18.45; Si162 7.81 8.06 17.08; H163 5.13 7.04 19.05; H164 7.96 6.81 17.88; H165 6.38 8.46 17.09; Si166 2.54 5.30 18.53; H167 2.24 3.85 18.56; H168 1.97 5.93 19.75; H169 1.86 5.90 17.34; H170 5.36 5.71 17.05; H171 5.58 4.67 19.22"}, "run_times": ["relaxations with the learned potential PET-MAD and D3(BJ) (160 atoms): 24 s on 8 vCPUs (Intel Xeon).", "search for the step's paths with the learned potential PET-MAD and D3(BJ) (171 atoms): 3,179 s on 16 vCPUs (AMD EPYC).", "r²SCAN+rVV10 relaxation in our DFT code, with the learned potential PET-MAD choosing the steps, 5 runs (160 to 171 atoms): 65 to 157 s each on 16 vCPUs (AMD EPYC, Intel Xeon 6975P-C).", "r²SCAN+rVV10 single point in our DFT code, with a search for lower electronic states, 9 runs (160 to 171 atoms): 104 to 366 s each on 16 vCPUs (AMD EPYC, Intel Xeon).", "r²SCAN+rVV10 relaxation of a molecule in our DFT code, with the learned potential PET-MAD choosing the steps, 2 runs (8 to 11 atoms): 22 to 40 s each on 8 vCPUs (AMD EPYC, Intel Xeon).", "r²SCAN+rVV10 single point of a molecule in our DFT code, with a search for lower electronic states, 2 runs (8 to 11 atoms): 31 to 54 s each on 8 vCPUs (AMD EPYC, Intel Xeon).", "r²SCAN+rVV10 search for saddles and their ends in our DFT code, with the learned potential PET-MAD choosing the steps (171 atoms): 2,379 s on 16 vCPUs (AMD EPYC).", "rev-vdW-DF2 single point of a molecule in our DFT code, with a search for lower electronic states, 2 runs (8 to 11 atoms): 13 to 17 s each on 8 vCPUs (AMD EPYC).", "RPBE single point of a molecule in our DFT code, with a search for lower electronic states, 2 runs (8 to 11 atoms): 8 to 10 s each on 8 vCPUs (AMD EPYC).", "HSE06-D3(BJ) single point of a molecule in our DFT code, with a search for lower electronic states, 2 runs (8 to 11 atoms): 28 to 112 s each on 8 vCPUs (AMD EPYC, Intel Xeon).", "ωB97M-V single point of a molecule in our DFT code, with a search for lower electronic states, 2 runs (8 to 11 atoms): 68 to 118 s each on 8 vCPUs (AMD EPYC, Intel Xeon).", "rev-vdW-DF2 single point in our DFT code, with a search for lower electronic states (160 atoms): 132 s on 16 vCPUs (AMD EPYC).", "RPBE single point in our DFT code, with a search for lower electronic states (160 atoms): 125 s on 16 vCPUs (Intel Xeon).", "HSE06-D3(BJ) single point in our DFT code, with a search for lower electronic states (160 atoms): 25 s on one H200.", "a run of our DFT code that needed more memory, 2 runs (160 to 163 atoms): 1,577 to 2,258 s each on 16 vCPUs (Intel Xeon).", "ωB97M-V single point in our DFT code, with a search for lower electronic states (160 atoms): 78 s on one H100.", "rev-vdW-DF2 single points on 4 structures in our DFT code, with a search for lower electronic states (171 atoms): 295 s on 16 vCPUs (AMD EPYC).", "RPBE single points on 4 structures in our DFT code, with a search for lower electronic states (171 atoms): 1,080 s on 16 vCPUs (Intel Xeon).", "HSE06-D3(BJ) single points on 4 structures in our DFT code, with a search for lower electronic states (171 atoms): 7,340 s on 16 vCPUs (Intel Xeon).", "ωB97M-V single points on 4 structures in our DFT code, with a search for lower electronic states (171 atoms): 4,813 s on 32 vCPUs (AMD EPYC).", "r²SCAN+rVV10 force constants by finite differences in our DFT code, 5 runs (160 to 171 atoms): 1,034 to 4,884 s each on 16 vCPUs (Intel Xeon, Intel Xeon 6975P-C).", "r²SCAN+rVV10 force constants by finite differences in our DFT code, 2 runs (8 to 11 atoms): 127 to 328 s each on 8 vCPUs (AMD EPYC).", "single points of a molecule or a capped cluster in HSE06-D3(BJ), ωB97M-V, r²SCAN+rVV10, in a triple-zeta basis, in our DFT code, 7 runs (8 to 25 atoms): 5 to 40 s each on 8 vCPUs (AMD EPYC, Intel Xeon).", "CCSD(T) of a molecule or a capped cluster in a triple-zeta basis, with MP2 in a quadruple-zeta one, in our DFT code, 4 runs (8 to 17 atoms): 17 to 138 s each on 8 vCPUs (AMD EPYC, Intel Xeon).", "CCSD(T) of a molecule or a capped cluster in a triple-zeta basis, with MP2 in a quadruple-zeta one, in our DFT code, 3 runs (25 atoms): 192 to 381 s each on 16 vCPUs (AMD EPYC, Intel Xeon)."]}